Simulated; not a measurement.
{"film": "amorphous In–Zn oxide (In:Zn = 1:3)", "defect": "one added H", "series": "Added H atoms in amorphous In–Zn oxide (In:Zn = 1:3), from site to site", "method": "Plane-wave PAW DFT in our DFT code, at the one k-point (¼, ¼, ¼) and at the film's own fixed lattice. r²SCAN found the structures, with the middle of a smooth cutoff at 330 eV in the searches and then at 540 eV. HSE06, DD-PBE0 and HISS are single points at those structures, at 510 eV. DD-PBE0 has 1/ε∞ = 0.252 of exact exchange, by the film's calculated ε∞, and HISS is a double range-separated hybrid. An even number of electrons was relaxed without spin, and then tested for a lower magnetic state in r²SCAN, but in the hybrids only at saddles with a narrow gap. \"HSE06, relaxed\" is no single point, but has each structure converged again in HSE06. At each charge DFT relaxed starting structures about the site, and for a full shell that stayed there a learned potential proposed more. The lowest form at the site was taken, which needn't be the lowest in the cell. Where hops were searched, it then settled, step by step, into any lower minimum that it reaches with its electrons kept, either over less than 0.2 eV or, if that minimum is no hop away, by a way no higher than its lowest hop. Values are for the settled form unless they say otherwise. H was searched throughout one sphere, of radius 3.5 Å about an O, so its forms lie at different places. At +1 it's a hydroxyl. At −1 it was searched as H⁻ on metal, and separately as a hydroxyl beside two electrons that metals trap within 4.2 Å of the H, and a level takes the lower of those in each method unless it says otherwise. That second search mostly began by drawing two metals together as the O between them made way. It had no learned potential, hops or settling, so how fast its form arises is unknown, and charge 0 wasn't started from it. A formation energy has the Fermi level at the conduction edge, counts O from ½O₂ and H from ½H₂ at rest, and has Kumagai and Oba's correction for a charge's images. A level (q/q′) is the Fermi level at which those charges tie. Levels are counted from the same method's conduction edge in the perfect cell, with its atoms at rest, so a negative one is in the gap and a positive one in the band. That edge is at Γ, from a 2×2×2 mesh. Electrons that spread over more than a quarter of the atoms are the band's, and give no value. Atoms' shares and charges, lengths and harmonic wavenumbers are r²SCAN's. A free energy adds the ideal gas and three modes for each atom that comes or goes, and no other change in the film's vibrations or edges. To see whether the glass itself had relaxed, each full shell's form was undone, with any missing O put back in the best of up to 25 holes. A form one hop away wasn't, and may include such a gain. It's the end of one of the lowest few hops, and others may end lower. In, Ga and Zn count as bonded to O within 2.65, 2.35 and 2.5 Å, and to H within 2.45, 2.2 and 2.25. A bond to O is broken or made if it passes that by 0.15 Å on both sides. Coordinates are in Å from the O, the vacant site, the H or the middle of two H.", "film's_making": "The film is modelled by 7 cubic, periodic and stoichiometric cells of 153 atoms, with no surface and no hydrogen of their own. A learned potential cooled each from a melt, at 30 K/ps from 1,900 to 700 K, at no pressure. Most compositions were cooled more slowly, but those like this one then tend to crystallise. 3 more of this film's cells were dropped for beginning to crystallise. r²SCAN relaxed the cells to zero pressure, though a cube keeps a shear stress of about 1 GPa, and aged them: it put a vacancy (neutral, and +2) or a proton at each O, or a hydride beside each metal atom, relaxed, undid that and relaxed again, and kept any form that was over 0.04 eV lower with no O–O or metal–metal bond. A wider search can still find lower ones. A sputtered or ALD film isn't made so, and its structure may differ.", "known_errors": "At 34 sites r²SCAN's search was repeated with twice the effort and another seed. Of their 60 forms, 49 kept their energy within 0.05 eV. Seven came out lower, by up to 0.4 eV (about 30% of r²SCAN's gap), and four higher, by up to 0.75. Forms in five compositions were relaxed again in cells eight times as large, in r²SCAN at the lower cutoff and with no new search. Some bare vacancies then gave their electrons to the band, and fell by 0.4 to 1.5 eV (30% of r²SCAN's gap or more), so the small cell can hold forms that a film wouldn't. They were all three neutral ones whose filled level lay within 0.3 eV of the conduction edge, three of 13 from there to 0.7, and seven of nine at +1 within 0.6, but none of 13 deeper forms. With electrons kept at the defect, 39 levels moved by 0.05 eV (root mean square; 4% of that gap), and 81 formation energies by 0.06, but 20 others, in which more than five atoms move over 0.5 Å, by 0.18 (15%). At the same structures, 16 r²SCAN levels differed in VASP by 0.04 eV, and 40 formation energies by 0.07 (root mean squares; 3 and 5% of the gap). From each method's conduction edge, 29 levels lay on average 0.57 eV higher in r²SCAN than in the RPA with G₀W₀'s edge, and 0.40 higher in HSE06 (19 and 14% of G₀W₀'s gap). DD-PBE0's and HISS's differed from the RPA's by 2 and 5% of it (root mean squares), though their gaps are 17% wider. Those tests were made before the hydroxyl was searched at −1. With about twice the starts its energy stayed within 0.05 eV at 17 of 24 sites, fell at six, by up to 0.3 eV (about 25% of r²SCAN's gap), and rose at one, by 0.4. A site then also starts from the whole cell's other minima, which lowered about one in eight, by a median of 0.3 eV and up to 1.2. Others may be missed by as much. In cells eight times as large, 20 forms with two electrons trapped beside one H were relaxed again too. Five of the nine whose filled level lay over r²SCAN's conduction edge or within 0.3 eV of it gave them to the band, but none of 11 deeper ones. With their electrons kept, their levels moved by 0.05 eV (root mean square; 3% of r²SCAN's gap). With the hydroxyl, 13 r²SCAN levels differed in VASP by 0.02 eV (2% of the gap), and 11 lay on average 0.57 eV over the RPA's, HSE06's 0.36 over, DD-PBE0's 0.04 under and HISS's 0.06 over (19, 12, 1 and 2% of G₀W₀'s gap). The correction for images puts its whole charge at the H, which by a model of two point charges lowers its level by about 0.02 eV.", "lab_check": "We found no measured thermodynamic level or formation energy of this defect in an amorphous film, so those and their trends with composition are unchecked. r²SCAN and HSE06 make H a shallow donor in crystalline ZnO, In₂O₃ and β-Ga₂O₃, as H or muonium is observed to be, while DD-PBE0 and HISS put its (+1/−1) level 0.3 eV under β-Ga₂O₃'s conduction edge. In dense amorphous InGaZnO₄ each method makes the lowest H⁺ stabler than the lowest H⁻ up to the conduction edge, in all eight cells, and in HSE06 no neutral atom was stable at any of 58 sites, as measured carriers and muons imply. A hydroxyl beside two trapped electrons, which was searched after that check, is stabler than the cell's lowest H⁺ at the edge in one of them in DD-PBE0 and HISS, and in none in r²SCAN or HSE06. With no bar set, H⁻'s filled level there (at the 50 or so sites where it stood out from the valence band) was on average 27% shallower in HSE06 than a measured state that grows with H but may be OH's, and 3 to 6% deeper in HISS and DD-PBE0. Five of hydrogen's harmonic wavenumbers in crystalline ZnO and In₂O₃ were 5.3% from measured ones in r²SCAN (root mean square, with the stretches' anharmonicity taken out), which just misses our bar of 5%. HSE06's gap of amorphous InGaZnO₄ is 21% under measured ones, and DD-PBE0's and HISS's are 8 to 9% over.", "cell": {"atoms": "In18 Zn54 O81", "side_Å": 12.4, "film's_density_g/cm³": 6.03}, "site": "cell 5, site 112, an O that was chosen at random, apart from its cell's others, but its defect then led to a lower form of the cell, in which it needn't be a typical one", "cell's_gap_eV": {"r²SCAN": 1.02, "HSE06": 2.16, "DD-PBE0": 2.87, "HISS": 3.03, "HSE06, relaxed": 2.2}, "calculated_static_permittivity_in_the_correction": 13.3, "charges": [{"charge": "+1", "starting_structures": "55, of which 11 went to another place or bonding", "hydrogen_is": "a hydroxyl", "hydrogen": [{"nearest_O_Å": 0.986, "next_O_Å": 1.91, "between_those_O_Å": 2.8, "nearest_O's_metals": "Zn at 2.09 Å (4 O), In at 2.19 Å (6 O), In at 2.34 Å (6 O)", "Bader_charge_e": 0.6}], "from_the_chosen_site_Å": 3.05, "film's_change": {"furthest_move": "Zn by 0.83 Å", "move_over_0.5_Å": "1 Zn", "bonds_broken": "1 Zn–O", "bonds_made": "1 Zn–O"}, "atoms_within_3.5_Å_xyz": "H 0.00 0.00 0.00; O -0.71 -0.54 0.42; O 0.64 1.70 -0.59; Zn 0.73 -0.23 -2.30; Zn -2.34 0.69 0.01; Zn 0.54 2.18 1.26; In 0.19 -1.17 2.32; O 1.19 0.74 2.35; O 2.41 -0.69 -1.41; In -1.61 -2.35 -0.76; O -0.20 -1.99 -2.35; Zn -0.72 2.49 -1.72; O -0.73 0.94 -2.95; O -2.89 -0.75 -1.21; Zn 2.60 -2.08 -0.18; O 1.79 -2.41 1.51", "H's_wavenumbers_cm⁻¹": [3336, 1008, 836], "formation_energy_eV": {"r²SCAN": -0.74, "HSE06": -0.55, "DD-PBE0": -0.24, "HISS": -0.25, "HSE06, relaxed": -0.52}, "of_which_the_images'_correction_in_r²SCAN_eV": 0.11, "a_lower_form_one_hop_away": {"hop": "the proton moves to another O", "barrier_in_r²SCAN_eV": 0.27, "formation_energy_eV": {"r²SCAN": -0.8, "HSE06": -0.57, "DD-PBE0": -0.27, "HISS": -0.27, "HSE06, relaxed": -0.56}}, "to_add_for_a_free_energy_eV": {"for its H, against 0.05 bar of H₂": {"100 °C": 0.44}}}, {"charge": "0", "searched_without": "any start from the hydroxyl beside trapped electrons, which with one electron may be a form too, and the lowest", "starting_structures": "2, of which 2 gave electrons to the conduction band", "no_form": "r²SCAN found none here, and the hybrids weren't tried."}, {"charge": "−1", "searched_as": "H⁻ on metal", "starting_structures": "45, of which 4 went to another place or bonding and 13 gave electrons to the conduction band", "hydrogen_is": "H on metal", "hydrogen": [{"nearest_O_Å": 2.365, "its_metals": "Zn at 1.62 Å (3 O), Zn at 1.66 Å (3 O), Zn at 2.02 Å (4 O)", "Bader_charge_e": -0.44}], "from_the_chosen_site_Å": 2.94, "film's_change": {"furthest_move": "O by 0.72 Å", "move_over_0.5_Å": "2 O", "bonds_broken": "2 Zn–O", "bonds_made": "1 Zn–O"}, "atoms_within_3.5_Å_xyz": "H 0.00 0.00 0.00; Zn -0.55 0.02 -1.52; Zn 0.85 1.36 0.42; Zn -0.55 -0.71 1.81; O -2.19 -0.47 0.75; O 0.99 -1.89 1.13; O 0.13 1.17 2.24; Zn 1.09 -2.19 -0.84; O 1.37 0.40 -2.19; O 2.60 0.54 0.47; O -0.49 -1.92 -1.97; O -1.96 1.26 -1.84; O 0.71 2.89 -0.73; Zn 3.12 -0.04 -1.29; In -3.29 1.07 -0.16", "H's_wavenumbers_cm⁻¹": [1735, 1283, 608], "highest_filled_Kohn–Sham_level_with_over_8%_on_H,_where_near_or_over_the_valence_edge_eV": {"r²SCAN": -0.43, "HSE06": -1.4, "DD-PBE0": -2.1, "HISS": -2.17, "HSE06, relaxed": -1.45}, "formation_energy_eV": {"r²SCAN": 1.61, "HSE06": 1.45, "DD-PBE0": 1.13, "HISS": 0.98, "HSE06, relaxed": 1.42}, "of_which_the_images'_correction_in_r²SCAN_eV": 0.1, "to_add_for_a_free_energy_eV": {"for its H, against 0.05 bar of H₂": {"100 °C": 0.34}}}, {"charge": "−1", "searched_as": "a hydroxyl beside two trapped electrons", "starting_structures": "91, of which 67 gave electrons to the conduction band, 1 trapped their charge elsewhere in the film and 8 went to another place or bonding", "hydrogen_is": "a hydroxyl", "hydrogen": [{"nearest_O_Å": 1.015, "next_O_Å": 1.53, "between_those_O_Å": 2.54, "nearest_O's_metals": "Zn at 2.04 Å (4 O), Zn at 2.14 Å (5 O), In at 2.21 Å (6 O)", "Bader_charge_e": 0.62}], "trapped_electrons": {"of_the_highest_filled_level": "In with 3 O has 23% (and gains 0.72 e), Zn with 3 O has 11% (and gains 0.27 e)", "closest_of_those_metals": "In–Zn at 2.62 Å, against 3.34 in the perfect film"}, "from_the_chosen_site_Å": 3.46, "film's_change": {"furthest_move": "In by 1.24 Å", "move_over_0.5_Å": "1 In and 2 O", "bonds_broken": "1 In–O and 1 Zn–O", "bonds_made": "1 Zn–O"}, "atoms_within_3.5_Å_xyz": "H 0.00 0.00 0.00; O 0.27 0.98 0.06; O -0.23 -1.51 0.04; Zn 1.40 0.59 1.72; Zn 1.08 1.20 -1.91; Zn 0.67 -2.18 -1.45; In -2.32 -1.45 -0.02; In -1.44 2.30 -0.36; O -2.54 0.46 -1.02; O 1.58 -0.66 -2.31; Zn 0.47 -2.42 1.55; O 2.87 -0.55 0.86; O 0.76 -0.96 2.83; O -2.35 -0.70 2.07; Zn 3.02 -0.91 -1.08; O -0.02 2.83 -1.96", "H's_wavenumbers_cm⁻¹": [2730, 1181, 1112], "trapped_electrons'_Kohn–Sham_level_eV": {"r²SCAN": -0.01, "HSE06": -0.57, "DD-PBE0": -1.23, "HISS": -1.01, "HSE06, relaxed": -0.67}, "formation_energy_eV": {"r²SCAN": 0.69, "HSE06": 0.52, "DD-PBE0": 0.21, "HISS": 0.29, "HSE06, relaxed": 0.49}, "of_which_the_images'_correction_in_r²SCAN_eV": 0.1, "to_add_for_a_free_energy_eV": {"for its H, against 0.05 bar of H₂": {"100 °C": 0.43}}, "relaxed_at_+1,_in_r²SCAN_at_the_lower_cutoff": {"over_the_form_given_at_+1_eV": 0.38, "film's_furthest_atom_from_its_first_place_Å": 1.42}}], "level_(+1/−1)_from_the_conduction_edge_eV": {"r²SCAN": 0.72, "HSE06": 0.53, "DD-PBE0": 0.23, "HISS": 0.27, "HSE06, relaxed": 0.51}, "that_level_with_each_form_at_−1_eV": {"searched as H⁻ on metal": {"r²SCAN": 1.18, "HSE06": 1.0, "DD-PBE0": 0.68, "HISS": 0.61, "HSE06, relaxed": 0.97}, "searched as a hydroxyl beside two trapped electrons": {"r²SCAN": 0.72, "HSE06": 0.53, "DD-PBE0": 0.23, "HISS": 0.27, "HSE06, relaxed": 0.51}}, "that_level_with_the_lower_forms_one_hop_away_eV": {"r²SCAN": 0.75, "HSE06": 0.54, "DD-PBE0": 0.24, "HISS": 0.28, "HSE06, relaxed": 0.53}, "stable_charge_at_the_conduction_edge,_before_any_hop": {"r²SCAN": "+1", "HSE06": "+1", "DD-PBE0": "+1", "HISS": "+1", "HSE06, relaxed": "+1"}, "those_methods_agree_on_it": true, "notes": ["Adding this defect and undoing it lowered the cell by 0.25 eV in r²SCAN, so the search began again from the lower cell, in which the chosen O may have moved, and all values are counted from that.", "In the second form at −1, in r²SCAN, the highest filled level lies over the conduction edge or within 0.3 eV of it, so in a larger cell the band may take its electrons."], "note_on_the_runs": "A run of rough relaxations has up to four, with the time of all and the steps of the longest.", "run_times": ["rough r²SCAN relaxations of a search, in our DFT code, 61 runs (153 to 154 atoms): 44 to 489 s each on 8 vCPUs (AMD EPYC, Intel Xeon).", "relaxations with a learned potential, and not DFT, 4 runs (154 atoms): 6 to 10 s each on one shared H100.", "r²SCAN relaxation and single point, in our DFT code, 5 runs (153 to 154 atoms): 147 to 266 s each on 8 vCPUs (AMD EPYC).", "single points in HSE06, DD-PBE0, HISS, with the search for lower states, in our DFT code, 3 runs (153 to 154 atoms): 33 to 35 s each on one H200.", "HSE06 relaxation and single point, in our DFT code, 3 runs (153 to 154 atoms): 17 to 18 s each on one H200.", "r²SCAN force constants by finite differences, in our DFT code, 3 runs (154 atoms): 177 to 359 s each on 8 vCPUs (AMD EPYC).", "the molecule H₂ in each method, in our DFT code (2 atoms): 55 s on one H200.", "rough r²SCAN relaxations of a search, in our DFT code, 25 runs (153 to 154 atoms): 141 to 2,287 s each on 4 vCPUs (AMD EPYC, Intel Xeon).", "single points in HSE06, DD-PBE0, HISS, with the search for lower states, in our DFT code (154 atoms): 853 s on 16 vCPUs (Intel Xeon).", "HSE06 relaxation and single point, in our DFT code (154 atoms): 484 s on 16 vCPUs (Intel Xeon).", "single points in r²SCAN, HSE06, DD-PBE0, HISS, with the search for lower states, in our DFT code (153 atoms): 102 s on one H200.", "single points in HSE06, with the search for lower states, in our DFT code (153 atoms): 29 s on one H200."]}